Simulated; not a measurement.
{"formula": "Li4NiCo3(PO4)4", "space_group": "Pm", "property": "Bader charges", "method": {"name": "r²SCAN+U (U = 2.4 eV on Ni and 2.3 eV on Co), with Bader's analysis of the density", "program": "our DFT code", "known_error": "In our tests on over 100 crystals, our DFT code's and VASP's mean charges of an element differed by 0.01 e in the median, and by about 0.3 e at most, in perchlorates, where our DFT code's match a calculation with all the electrons."}, "notes": ["Sites are numbered by element in the order of the structure's list, and are given only where an element's atoms differ by 0.05 e or more.", "A Bader charge is not an oxidation state: in a salt it's usually smaller, and in an alloy it also counts how the atoms share the space.", "Our own script averages the atoms' charges, and gives any maximum of the density on a bond between two like atoms of a non-metal or metalloid to those atoms.", "The remaining notes are on the crystal's structure and ground state.", "In our tests on oxides, the gap in r²SCAN with a U missed measured ones by 0.5 eV on average, and was about as often too wide as too narrow.", "r²SCAN+U can choose the wrong magnetic order, or give one to a crystal that really has none."], "structure": {"cell": {"a": 4.697, "b": 5.908, "c": 10.141, "beta": 90.03}, "sites": [["Li", "2c", 0, 0.2489, 0], ["Li", "2c", 0.4994, 0.2508, 0.4984], ["Ni", "1a", 0.5185, 0, 0.2211], ["Co", "1a", 0.9814, 0, 0.7185], ["Co", "1b", 0.0211, 0.5, 0.2773], ["Co", "1b", 0.4793, 0.5, 0.78], ["P", "1a", 0.0848, 0, 0.401], ["P", "1a", 0.4181, 0, 0.9059], ["P", "1b", 0.5847, 0.5, 0.0926], ["P", "1b", 0.9162, 0.5, 0.5928], ["O", "1a", 0.2056, 0, 0.5423], ["O", "1a", 0.2966, 0, 0.0473], ["O", "1a", 0.7415, 0, 0.9013], ["O", "1a", 0.7605, 0, 0.3972], ["O", "1b", 0.24, 0.5, 0.5959], ["O", "1b", 0.261, 0.5, 0.0953], ["O", "1b", 0.7091, 0.5, 0.9518], ["O", "1b", 0.7934, 0.5, 0.4517], ["O", "2c", 0.2247, 0.2059, 0.3297], ["O", "2c", 0.2785, 0.2058, 0.8341], ["O", "2c", 0.7225, 0.2926, 0.1633], ["O", "2c", 0.7782, 0.2934, 0.6639]], "relaxed_in": "r²SCAN+U (U = 2.4 eV on Ni and 2.3 eV on Co)", "starting_structure": "a calculated one from the Materials Project"}, "values": {"mean_charges_e": {"Li": 0.91, "Ni": 1.42, "Co": 1.48, "P": 3.86, "O": -1.56}, "charges_of_unlike_sites_e": {"O1": -1.58, "O2": -1.57, "O3": -1.58, "O4": -1.57, "O5": -1.58, "O6": -1.58, "O7": -1.58, "O8": -1.58, "O9": -1.53, "O10": -1.54, "O11": -1.53, "O12": -1.54}, "mean_basin_volumes_Å3": {"Li": 3.0, "Ni": 9.2, "Co": 9.6, "P": 2.8, "O": 13.8}}, "ground_state": {"method": "r²SCAN+U", "program": "our DFT code", "energy_above_hull_meV_per_atom": 0, "magnetic_order": "ferrimagnetic"}, "run_times": {"this_property": ["Our DFT code, r²SCAN+U single point with Bader charges (28 atoms, 128 k-points, spin-polarised): 2.3 min on 16 vCPUs (Intel Xeon)."]}}